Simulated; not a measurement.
{"formula": "CuMnGaS3", "space_group": "Cm", "property": "electronic permittivity and Born charges", "method": {"name": "HSE06 perturbation theory, with the ions held, on the structure from r²SCAN, in its magnetic order and averaged over that order's domains", "program": "dft", "known_error": "In our tests of HSE06 on 15 magnetic insulators, beside four in which it gave no value or didn't finish, the electronic permittivity was typically 6% from the measured one, and no crystal's mean error was much over 10%, except in two compounds of Eu, whose values were 20 and 51% too high."}, "notes": ["The indices and the reflectance, at normal incidence, hold well below the gap and above the vibrations, and the polarisability is by Clausius and Mossotti's relation. A single permittivity is a mean over directions, and the single index and the reflectance follow from the mean electronic permittivity. The principal indices are listed lowest first, and the birefringence is their spread.", "Tensors have x along a and y in the plane of a and b, and a Born tensor is that of the atom at its site's listed position, with a row for each direction of the field. An element's sites are numbered in the structure's order.", "The structure's stability wasn't tested in HSE06.", "The remaining notes are on the crystal's structure and ground state.", "r²SCAN can choose the wrong magnetic order, or give one to a crystal that really has none."], "caution": "Some of these results are doubtful; see the notes after them.", "structure": {"cell": {"a": 12.643, "b": 3.772, "c": 5.437, "beta": 115.43}, "sites": [["Cu", "2a", 0, 0, 0], ["Mn", "2a", 0.3341, 0, 0.3293], ["Ga", "2a", 0.6611, 0, 0.6416], ["S", "2a", 0.1595, 0, 0.8954], ["S", "2a", 0.5026, 0, 0.2397], ["S", "2a", 0.8321, 0, 0.5958]], "relaxed_in": "r²SCAN", "starting_structure": "a calculated one, made by putting other elements into a structure from the Materials Project or the Crystallography Open Database and relaxing it with the learned potential PET-OMat"}, "values": {"electronic_permittivity": 5.94, "refractive_index": 2.44, "principal_refractive_indices": [2.419, 2.439, 2.457], "birefringence": 0.038, "reflectance_below_the_gap": 0.175, "electronic_polarisability_Å3_per_formula_unit": 17.4, "electronic_permittivity_tensor": [[5.96, 0, -0.03], [0, 5.85, 0], [-0.03, 0, 6.02]], "born_charges_e": [{"site": "Cu", "mean": 0.68, "tensor": [[0.62, 0, -0.07], [0, 0.73, 0], [0.03, 0, 0.71]]}, {"site": "Mn", "mean": 1.93, "tensor": [[2.02, 0, -0.22], [0, 1.78, 0], [0.04, 0, 1.98]]}, {"site": "Ga", "mean": 2.73, "tensor": [[2.72, 0, 0.06], [0, 2.93, 0], [0.13, 0, 2.55]]}, {"site": "S1", "mean": -1.88, "tensor": [[-1.2, 0, -0.02], [0, -2.43, 0], [-0.19, 0, -2.01]]}, {"site": "S2", "mean": -1.66, "tensor": [[-2.08, 0, -0.16], [0, -1.2, 0], [-0.27, 0, -1.71]]}, {"site": "S3", "mean": -1.81, "tensor": [[-2.09, 0, 0.41], [0, -1.81, 0], [0.27, 0, -1.52]]}]}, "ground_state": {"method": "r²SCAN", "program": "dft", "energy_above_hull_meV_per_atom": 23, "magnetic_order": "antiferromagnetic"}, "notes_on_the_results": {"notes": ["Where the gap without exact exchange is narrow or closed, as it is here, HSE06's electronic permittivity can be far off.", "The remaining notes are on the crystal's structure and ground state.", "Without a U, the gap in r²SCAN of a compound with moments on an open d shell can be several times too narrow."]}, "run_times": {"this_property": ["HSE06 single point (12 atoms, 48 k-points, spin-polarised): 42 s on 16 vCPUs (AMD EPYC).", "HSE06 DFPT permittivity and Born charges with their ground state (12 atoms, 48 k-points, 288-point k-mesh for the field's response in a reduced basis, 12-point k-mesh for the exact exchange in that response, spin-polarised): 59 min on 32 vCPUs (AMD EPYC).", "Together these used 31 vCPU-hours."]}}